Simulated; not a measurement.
{"formula": "Pt7Sn3", "space_group": "C2/m", "property": "orbital make-up of the electronic states", "method": {"name": "r²SCAN, with Löwdin's projections of the states", "program": "our DFT code", "known_error": "In our tests on 61 crystals, our DFT code and VASP agreed within 0.05 eV on a centre and 1 point on a share nine times in ten, but another choice of orbitals often changes a share by 10 to 60% of itself, and typically moves a centre by 0.1 eV, or by 0.3 for an early metal's d and 0.7 for a metal's p."}, "notes": ["Our DFT code projects the states on free atoms' orbitals, made orthogonal by Löwdin's method, and our own script averages over energy, so counts and shares are approximate.", "A shell's centre is the mean energy of the middle 80% of its filled states, over all its element's atoms, and its marks are the means around their 10% and 90% points. Its count includes its share of the bonds, so a formally empty shell has one too.", "Energies are from the Fermi level, and states are counted down to −12 eV, or −17 for Sn 5s and Sn 5p. A shell may have gaps between its marks, so its centre is a mean and needn't be a level. Weight in a distant band can pull a mark far out, and the centre too.", "Densities of states are of both spins, and are converged to about 5%, except beside narrow peaks and in dips. Those at the Fermi level are averaged over about 0.1 eV, so beside a steep edge they take in its tail.", "The rest of the states lies in shells that aren't named, such as most elements' outer s, or in no orbital, as between the atoms. Most metals' empty p shells aren't projected on, so their neighbours' counts and shares take in part of that weight.", "These states are calculated without spin–orbit coupling, which would split Pt 5d and Sn 5p."], "values": {"filled_shells": {"Pt 5d": {"electrons_per_atom": 9.1, "centre_eV": -3.39, "lower_mark_eV": -5.8, "upper_mark_eV": -1.3}, "Sn 5s": {"electrons_per_atom": 1.4, "centre_eV": -8.21, "lower_mark_eV": -10.7, "upper_mark_eV": -1.4}, "Sn 5p": {"electrons_per_atom": 2.5, "centre_eV": -5.0, "lower_mark_eV": -7.9, "upper_mark_eV": -1.5}}, "states_at_the_fermi_level_per_eV_per_atom": 0.24, "mean_states_per_eV_per_atom_in_ranges_from_the_fermi_level": {"−1.5 to 0 eV": 0.67, "−0.3 to 0 eV": 0.32, "0 to 0.3 eV": 0.16, "0 to 1.5 eV": 0.37}, "shares_at_the_fermi_level_percent": {"Pt 5d": 67, "Sn 5p": 15, "Sn 5s": 7, "the rest": 10}, "states_at_the_fermi_level_per_eV_per_atom_of_its_element": {"Pt 5d": 0.23, "Sn 5s": 0.06, "Sn 5p": 0.12}}, "structure": {"cell": {"a": 15.632, "b": 3.942, "c": 5.58, "beta": 99.9}, "sites": [["Pt", "2a", 0, 0, 0], ["Pt", "4i", 0.2077, 0, 0.6487], ["Pt", "4i", 0.4055, 0, 0.207], ["Pt", "4i", 0.4037, 0, 0.7017], ["Sn", "2c", 0, 0, 0.5], ["Sn", "4i", 0.1879, 0, 0.1281]], "relaxed_in": "r²SCAN", "starting_structure": "a calculated one from the Alexandria database"}, "ground_state": {"method": "r²SCAN", "program": "our DFT code", "energy_above_hull_meV_per_atom": 78, "magnetic_order": "none"}, "notes_on_the_results": {"notes": ["Within 1.5 eV of the Fermi level the density of states, per eV and atom and averaged over about 0.1 eV, is highest (1.27) at the lower end of that range. Within 1.5 eV of the Fermi level it is lowest (0.15) at +0.20 eV."]}, "run_times": {"this_property": ["Our DFT code, r²SCAN single point with density of states (10 atoms, 567 k-points, 3,468-point k-mesh for the density of states): 2.6 min on 16 vCPUs (Intel Xeon)."]}}